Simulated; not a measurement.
{"formula": "LaMoMnSi2", "space_group": "I-4m2", "property": "plasma frequency and Fermi velocity", "method": {"name": "r²SCAN", "program": "The DFT code and BoltzTraP2 26.3.1", "known_error": "In our tests on 28 metals, its plasma frequencies missed the measured ones by 13% in the median and were mostly too high, most of all in the magnets Fe and FeSn, at 1.7 and 2.6 times the measured."}, "notes": ["BoltzTraP2 interpolated the bands from 187 irreducible k-points. The sums over the Fermi surface are at 300 K, without spin–orbit coupling. The plasma frequency is Drude's, unscreened. All electrons are taken to have one mean free path λ, which isn't calculated. Correlations that make electrons heavier are left out.", "These are the figures of the magnetic order that is given, and can change much with that order.", "The remaining notes are on the crystal's structure and ground state.", "r²SCAN can give a metal moments that are too large, or that the real one lacks, and can choose the wrong order."], "structure": {"cell": {"a": 4.088, "c": 11.171}, "sites": [["La", "2a", 0, 0, 0], ["Mo", "2c", 0, 0.5, 0.25], ["Mn", "2d", 0, 0.5, 0.75], ["Si", "4e", 0, 0, 0.3817]], "relaxed_in": "r²SCAN", "starting_structure": "a calculated one from the Alexandria database"}, "values": {"plasma_frequency_eV": 1.67, "rms_fermi_velocity_1e5_m_per_s": 1.98, "resistivity_times_mean_free_path_1e-16_ohm_m2": 39.3, "lowest_plasma_frequency_eV": 1.2, "highest_plasma_frequency_eV": 1.86, "resistivity_times_mean_free_path_along_best_axis_1e-16_ohm_m2": 33.1, "resistivity_times_mean_free_path_along_worst_axis_1e-16_ohm_m2": 62.7, "spin_polarisation_of_current_percent": -40}, "ground_state": {"method": "r²SCAN", "program": "dft", "energy_above_hull_meV_per_atom": 65, "magnetic_order": "ferrimagnetic"}, "notes_on_the_results": {"notes": ["The plasma frequency is 1.86 eV in the ab plane and 1.20 along c, with a root mean square of 1.67.", "The resistivity times λ is 33.1 × 10⁻¹⁶ Ω m² in the ab plane and 62.7 along c, with a harmonic mean of 39.3.", "The mean plasma frequency is 0.92 eV for the majority spin and 1.39 eV for the minority spin, which add in squares. In these sums the two spins have 0.16 and 0.34 states per eV and atom, with root-mean-square velocities of 1.92 and 2.01 × 10⁵ m/s. With one relaxation time, the current's spin polarisation is 40%, in favour of the minority spin."]}, "run_times": {"this_property": ["r²SCAN single point with band energies (5 atoms, 864 k-points, bands at 89 k-points, spin-polarised): 35 s on 4 vCPUs (Intel Xeon).", "r²SCAN single point with band energies, 2 runs (5 atoms, 864 k-points, spin-polarised): 14 s (bands at 187 k-points) and 19 s (bands at 320 k-points) on 16 vCPUs (AMD EPYC).", "BoltzTraP2, band interpolation and Boltzmann transport, 2 runs (5 atoms, 8 bands): 5 s (89 irreducible k-points) and 6 s (187 irreducible k-points) on 4 vCPUs (Intel Xeon).", "Together these used 12 vCPU-minutes."]}}